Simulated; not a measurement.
{"formula": "KPbVO4", "space_group": "Pnma", "property": "dielectric response", "method": {"name": "r²SCAN perturbation theory, at 0 K", "program": "dft", "known_error": "In our tests of r²SCAN on salts of Pb or Bi, without spin–orbit coupling, no electronic permittivity under 10 was compared with a measurement."}, "notes": ["The indices and the reflectance, at normal incidence, hold well below the gap and above the vibrations, and the polarisability is by Clausius and Mossotti's relation. A single permittivity is a mean over directions, and the single index and the reflectance follow from the mean electronic permittivity. The principal indices are listed lowest first, and the birefringence is their spread.", "Tensors have x along a and y in the plane of a and b, and a Born tensor is that of the atom at its site's listed position, with a row for each direction of the field. An element's sites are numbered in the structure's order.", "The listed frequencies are harmonic, at Γ and transverse, with each degenerate set given once, and a negative one is imaginary. Stability away from Γ wasn't calculated.", "The remaining notes are on the crystal's structure and ground state.", "In a chromate or an alkali metal's vanadate, the gap in r²SCAN can be too wide, as four were by 15 to 23% in our tests.", "With spin–orbit coupling a gap in r²SCAN is usually too narrow, so it needn't be nearer the real one than the gap without."], "structure": {"cell": {"a": 7.733, "b": 5.769, "c": 10.105}, "sites": [["K", "4c", 0.1839, 0.25, 0.0951], ["Pb", "4c", 0.0114, 0.25, 0.7178], ["V", "4c", 0.2502, 0.25, 0.4222], ["O", "4c", 0.0386, 0.25, 0.3859], ["O", "4c", 0.2764, 0.25, 0.5936], ["O", "8d", 0.1538, 0.5066, 0.8581]], "relaxed_in": "r²SCAN", "starting_structure": "a calculated one from the Materials Project"}, "values": {"static_permittivity": null, "electronic_permittivity": 4.08, "ionic_permittivity": null, "refractive_index": 2.02, "principal_refractive_indices": [1.958, 2.048, 2.049], "birefringence": 0.091, "reflectance_below_the_gap": 0.114, "electronic_polarisability_Å3_per_formula_unit": 13.6, "static_permittivity_tensor": null, "electronic_permittivity_tensor": [[3.83, 0, 0], [0, 4.2, 0], [0, 0, 4.19]], "born_charges_e": [{"site": "K", "mean": 1.24, "tensor": [[1.3, 0, -0.06], [0, 1.22, 0], [-0.02, 0, 1.19]]}, {"site": "Pb", "mean": 3.58, "tensor": [[3.58, 0, 0.1], [0, 3.48, 0], [-0.57, 0, 3.7]]}, {"site": "V", "mean": 3.71, "tensor": [[3.13, 0, -0.11], [0, 4.01, 0], [0.05, 0, 4.0]]}, {"site": "O1", "mean": -1.73, "tensor": [[-2.91, 0, -0.59], [0, -1.21, 0], [-0.53, 0, -1.06]]}, {"site": "O2", "mean": -2.39, "tensor": [[-1.85, 0, -0.15], [0, -0.83, 0], [0.04, 0, -4.5]]}, {"site": "O3", "mean": -2.21, "tensor": [[-1.62, -0.92, -0.71], [-1.45, -3.33, -1.46], [-0.74, -1.34, -1.67]]}], "infrared_active_frequencies_cm-1": [40, 53, 69, 89, 97, 108, 117, 117, 126, 138, 139, 144, 149, 154, 211, 222, 301, 323, 346, 349, 350, 359, 374, 397, 721, 765, 814, 847, 849, 887, 899], "permittivity_that_each_adds": null, "other_optical_frequencies_cm-1": [-24, 31, 35, 55, 57, 60, 64, 69, 85, 86, 90, 91, 97, 103, 110, 110, 116, 126, 136, 139, 139, 150, 151, 154, 163, 168, 178, 185, 237, 290, 303, 312, 319, 335, 352, 359, 365, 367, 369, 379, 397, 727, 743, 768, 775, 779, 834, 869, 880, 896], "highest_polar_longitudinal_frequency_cm-1": 918}, "ground_state": {"method": "r²SCAN", "program": "dft", "energy_above_hull_meV_per_atom": 0, "magnetic_order": "none"}, "notes_on_the_results": {"notes": ["The static permittivity is too unsure to count as a result. A vibration at Γ is imaginary, at 24i cm⁻¹, so in r²SCAN the crystal would distort, unless zero-point motion or heat holds it. The ions' response holds only at a minimum. Moving the atoms along the vibration at 24i cm⁻¹ would lower the space group to P2_12_12_1. As calculated, the static permittivity would be 14.6 along a, 37.1 along b and 15.9 along c, with a mean of 22.5.", "The lowest optical vibration's kinetic energy is 55% Pb and 32% O, and the highest one's 84% O and 16% V.", "By site, the lowest vibration's kinetic energy is 55% Pb and 23% O1.", "The structure's symmetry forbids piezoelectricity."]}, "run_times": {"this_property": ["r²SCAN DFPT Γ-point phonons, permittivity and Born charges with their ground state (28 atoms, 24 k-points, further k-points of its own for the field's response): 84 s on 16 vCPUs (AMD EPYC)."]}}